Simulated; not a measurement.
{"formula": "Rb4CePa3S12", "space_group": "Im-3m", "property": "optical response and colour of a metal", "method": {"name": "r²SCAN+rVV10", "program": "dft", "known_error": "In our tests on 21 metals, its reflectance near 633 nm missed the measured one by 4 percentage points in the median, but by 19 to 28 in copper, TiN and AuAl₂, and in an earlier test by 38 in VN."}, "notes": ["The spectrum is that of independent particles, without local fields or spin–orbit coupling. The free electrons' damping isn't calculated, but taken as 0.1 eV. The transitions between bands are smeared by 0.1 eV, and their lifetimes, which would smooth peaks and dips, are left out.", "A reflectance is a flat surface's at normal incidence, and the colour is that of its mirror reflection in daylight. They and ε are means over polarisations. The film is free-standing and has that mean ε, and the sunlight is AM1.5G. The sphere is far smaller than the wavelength, and a value for a range is a mean over photon energy.", "The lowest plasmon is taken as the first energy at which ε₁ rises through zero with an ε₂ under 2, or under 5 if that zero is sharp. The strongest peak of energy loss can lie far higher.", "The remaining notes are on the crystal's structure and ground state.", "Few compounds of Pa have been made, so a missing competing phase is likelier than usual.", "r²SCAN leaves the 4f electron of trivalent Ce at the Fermi level, which can make an insulator a metal. A partly filled 4f shell has several states in r²SCAN, and a calculation can end in one that is up to 0.1 eV per atom above the lowest."], "structure": {"cell": {"a": 10.524}, "sites": [["Rb", "8c", 0.25, 0.25, 0.25], ["Ce", "2a", 0, 0, 0], ["Pa", "6b", 0, 0.5, 0.5], ["S", "12d", 0.25, 0, 0.5], ["S", "12e", 0.2547, 0, 0]], "relaxed_in": "r²SCAN+rVV10", "starting_structure": "a calculated one from the Alexandria database"}, "values": {"unscreened_plasma_energy_of_free_electrons_eV": 1.71, "lowest_plasmon_eV": 0.65, "interband_onset_eV": null, "width_of_clear_window_above_plasmon_eV": 0.54, "reflectance_percent": {"450 nm": 22, "550 nm": 26, "633 nm": 25, "650 nm": 24}, "permittivity_at_633_nm": {"ε1": 8.1, "ε2": 2.8}, "interband_ε2": {"0.5 eV": 0.17, "0.75 eV": 0.06, "1 eV": 0.2, "1.25 eV": 1.5, "1.5 eV": 2.4, "2 eV": 3.2, "3 eV": 4.1, "5 eV": 4.2}, "colour_CIELAB": {"L*": 58, "a*": -3, "b*": 5, "C*": 6}, "sunlight_absorbed_by_an_opaque_piece_percent": 78, "daylight_through_a_10_nm_film_percent": 60, "absorption_of_a_small_sphere_in_water_um2_per_um3": {"400 to 700 nm": 9.5, "700 to 1350 nm": 2.5}, "mean_interband_ε2_from_800_to_2500_nm": 0.87}, "ground_state": {"method": "r²SCAN+rVV10", "program": "dft", "energy_above_hull_meV_per_atom": 56, "magnetic_order": "none"}, "notes_on_the_results": {"notes": ["With the transitions between bands, the lowest plasmon lies at 0.65 eV, where the mean ε₁ rises through zero and ε₂, with the free electrons' part, is 1.1.", "Up to 8 eV, the mean ε₂ of the transitions between bands has 6 peaks, of which the lowest in energy and the most prominent are 2.7 at 1.4 eV, 5.1 at 2.4 eV, 7.0 at 3.9 eV and 4.8 at 7.4 eV. It is already over 1 at 0.3 eV, the lowest energy that is looked at, so no onset is given. But it falls under 1 higher up. Counting only energies below 5 eV, it stays there longest from 0.31 eV, and that stretch ends at 1.20 eV. It stays under 1 from the plasmon up to 1.20 eV, which is a clear window of 0.54 eV.", "Between 0.5 and 5 eV, a small sphere of it in water absorbs with its most prominent peak at 0.55 eV, where its cross-section for each volume is 30 μm² per μm³ and ε is −3.1 + 1.8i. By 5 eV that cross-section has risen further, to 41. The sphere's plasmon needs ε₁ near −3.5 and a small ε₂.", "Correlation, which makes the electrons of a narrow f band heavier, is left out, so the real plasma energies are probably lower. r²SCAN+rVV10 misplaces the f levels of Ce and Pa, so the transitions from or to them are unreliable.", "The remaining notes are on the crystal's structure and ground state.", "The ground state's Fermi level lies about 0.2 eV below a gap of about 0.9 eV, with 1 hole between them for every 20 atoms."]}, "run_times": {"this_property": ["r²SCAN+rVV10 single point with independent-particle optics (20 atoms, 5×5×5 k-mesh, 285 bands, k·p interpolation between the k-points): 73 s on 16 vCPUs (Intel Xeon)."]}}